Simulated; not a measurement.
{"formula": "LaTiTaO6", "space_group": "Pna2_1", "property": "effective masses", "method": {"name": "r²SCAN without spin–orbit coupling or phonons, as the bare bands' conductivity masses, averaged over each edge's carriers at 300 K", "program": "The DFT code and BoltzTraP2 26.3.1", "known_error": "We have no test on bands as narrow as its holes', whose masses depend strongly on the functional, and whose real carriers often hop as small polarons, while in our tests the electrons' masses of 12 semiconductors were 8% off HSE06's."}, "notes": ["A carrier's mass is the harmonic mean over directions.", "The distance to the next band is the least at one k-point, among the states within 0.1 eV of the edge.", "Coordinates of k are in the reciprocal axes of the conventional cell.", "The remaining notes are on the crystal's structure and ground state.", "In a wide-gap oxide of Ti, V, Nb, Ta, Mo or W, the gap in r²SCAN is typically 0 to 15% below the measured edge of absorption, by our tests."], "structure": {"cell": {"a": 10.974, "b": 5.46, "c": 7.556}, "sites": [["La", "4a", 0.0412, 0.0425, 0], ["Ti", "4a", 0.1424, 0.535, 0.256], ["Ta", "4a", 0.1456, 0.5374, 0.7448], ["O", "4a", 0.025, 0.2751, 0.2842], ["O", "4a", 0.0279, 0.2705, 0.7136], ["O", "4a", 0.1248, 0.6475, 0.4974], ["O", "4a", 0.1439, 0.4601, 0.0003], ["O", "4a", 0.2087, 0.8663, 0.1955], ["O", "4a", 0.2133, 0.8694, 0.8024]], "relaxed_in": "r²SCAN", "starting_structure": "a calculated one from the Materials Project"}, "values": {"electron_mass_mₑ": 2.2, "electron_masses_by_direction_mₑ": {"along c": 1.1, "along a": 2.6, "along b": 14}, "electron_density_of_states_mass_mₑ": 3.2, "effective_density_of_conduction_states_at_300_K_per_cm3": 1.4e+20, "conduction_bottom_at": "Γ", "distance_to_the_next_conduction_band_eV": 0.0, "hole_mass_mₑ": 3.8, "hole_masses_by_direction_mₑ": {"along c": 2.5, "along a": 3.6, "along b": 9.5}, "hole_density_of_states_mass_mₑ": 6.8, "effective_density_of_valence_states_at_300_K_per_cm3": 4.5e+20, "valence_top_at": "near k = (0, 0.13, 0)", "distance_to_the_next_valence_band_eV": 0.0}, "ground_state": {"method": "r²SCAN", "program": "dft", "energy_above_hull_meV_per_atom": 0, "magnetic_order": "none"}, "notes_on_the_results": {"notes": ["The conduction band comes within 0.02 eV of its bottom at a point near k = (0, 0.13, 0) too."]}, "run_times": {"this_property": ["r²SCAN single point with band energies, 6 runs (36 atoms, 24 k-points): from 21 s (bands at 16 k-points) to 3.7 min (bands at 320 k-points) on 16 vCPUs (AMD EPYC), summing to 11 min.", "r²SCAN single point with band energies (36 atoms, 24 k-points, bands at 2 k-points): 37 s on 4 vCPUs (AMD EPYC).", "BoltzTraP2, band interpolation and Boltzmann transport (36 atoms, 16 bands, 442 irreducible k-points): 11 s on 4 vCPUs (AMD EPYC).", "Together these used 3.0 vCPU-hours."]}}